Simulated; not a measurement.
{"formula": "Li6Ag5Zn", "space_group": "C2/m", "property": "plasma frequency and Fermi velocity", "method": {"name": "r²SCAN", "program": "The DFT code and BoltzTraP2 26.3.1", "known_error": "In our tests on 28 metals, its plasma frequencies missed the measured ones by 13% in the median and were mostly too high, most of all in the magnets Fe and FeSn, at 1.7 and 2.6 times the measured."}, "notes": ["BoltzTraP2 interpolated the bands from 7268 irreducible k-points. The sums over the Fermi surface are at 300 K, without spin–orbit coupling. The plasma frequency is Drude's, unscreened. All electrons are taken to have one mean free path λ, which isn't calculated. Correlations that make electrons heavier are left out."], "structure": {"cell": {"a": 13.755, "b": 6.037, "c": 4.544, "beta": 101.57}, "sites": [["Li", "4g", 0, 0.2496, 0], ["Li", "8j", 0.1664, 0.2497, 0.6836], ["Ag", "2c", 0, 0, 0.5], ["Ag", "4i", 0.1679, 0, 0.1832], ["Ag", "4i", 0.3353, 0, 0.8142], ["Zn", "2d", 0, 0.5, 0.5]], "relaxed_in": "r²SCAN", "starting_structure": "a calculated one from the Alexandria database"}, "values": {"plasma_frequency_eV": 6.84, "rms_fermi_velocity_1e5_m_per_s": 9.89, "resistivity_times_mean_free_path_1e-16_ohm_m2": 10.9, "lowest_plasma_frequency_eV": 6.47, "highest_plasma_frequency_eV": 7.35, "resistivity_times_mean_free_path_along_best_axis_1e-16_ohm_m2": 9.6, "resistivity_times_mean_free_path_along_worst_axis_1e-16_ohm_m2": 11.8}, "ground_state": {"method": "r²SCAN", "program": "dft", "energy_above_hull_meV_per_atom": 23, "magnetic_order": "none"}, "notes_on_the_results": {"notes": ["The plasma frequency is 7.35 eV at 25° from [10−1], 6.68 along b and 6.47 at 29° from [101], with a root mean square of 6.84. On their own k-mesh, these sums have 0.28 states per eV and atom at the Fermi level.", "The resistivity times λ is 9.60 × 10⁻¹⁶ Ω m² at 27° from [10−1], 11.5 along b and 11.8 at 27° from [101], with a harmonic mean of 10.9."]}, "run_times": {"this_property": ["r²SCAN single point with band energies, 17 runs (12 atoms, 243 k-points): from 14 s (bands at 320 k-points) to 35 s (bands at 805 k-points) on 16 vCPUs, summing to 6.3 min.", "BoltzTraP2, band interpolation and Boltzmann transport, 4 runs (12 atoms): from 15 s (6 bands, 121 irreducible k-points) to 38 s (7 bands, 2,414 irreducible k-points) on 4 vCPUs (AMD EPYC), summing to 87 s.", "BoltzTraP2, band interpolation and Boltzmann transport (12 atoms, 7 bands, 7,268 irreducible k-points): 2.4 min on 32 vCPUs (AMD EPYC).", "Together these used 3.0 vCPU-hours."]}}